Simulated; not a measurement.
{"formula": "Gd2Ni2O5", "space_group": "P4/mmm", "property": "band gap", "method": {"name": "HSE06, without phonons or spin–orbit coupling", "program": "dft", "known_error": "In our tests on 44 magnetic insulators of 3d metals, HSE06 missed the measured gap, mostly an edge of absorption, by 0.7 eV on average, and was usually too wide."}, "notes": ["Whether the gap is direct is judged in the zone of the magnetic cell, which is twice as large as the crystal's primitive cell and folds its bands.", "HSE06 with spin–orbit coupling isn't set up here for magnets.", "The remaining notes are on the crystal's structure and ground state.", "r²SCAN+U can choose the wrong magnetic order, or give one to a crystal that really has none."], "values": {"band_gap_eV": 1.98, "gap_type": "indirect", "least_direct_gap_eV": 2.63, "band_gap_with_spin_orbit_eV": null, "sizes_of_the_largest_moments_within_atomic_spheres_μB": {"Gd": 6.98, "Ni": 1.5}}, "structure": {"cell": {"a": 3.879, "c": 6.903}, "sites": [["Gd", "1a", 0, 0, 0], ["Gd", "1b", 0, 0, 0.5], ["Ni", "2h", 0.5, 0.5, 0.2757], ["O", "1c", 0.5, 0.5, 0], ["O", "4i", 0, 0.5, 0.2858]], "relaxed_in": "r²SCAN+U (U = 2.4 eV on Ni)", "starting_structure": "a calculated one from the Open Quantum Materials Database"}, "ground_state": {"method": "r²SCAN+U", "program": "dft", "energy_above_hull_meV_per_atom": 276, "band_gap_eV": 1.1, "magnetic_order": "antiferromagnetic"}, "run_times": {"this_property": ["HSE06 single point with band energies (18 atoms, 32 k-points, bands at 1 k-point, spin-polarised): 77 s on 16 vCPUs (Intel Xeon)."]}}